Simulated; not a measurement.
{"formula": "Nd3CuSiS7", "space_group": "P6_3", "property": "second-order optical susceptibility", "method": {"name": "r²SCAN perturbation theory to third order, for the electrons at low frequency with the ions held", "program": "Our DFT code, with our own scripts for the figures over directions", "known_error": "In our tests on 17 crystals with gaps over 1.5 eV in r²SCAN, a main entry was typically 15% from the one measured with infrared light and at worst 3 times it, in NaNO₂, and small entries were far rougher."}, "notes": ["The response has local fields but no excitons, and keeps r²SCAN's own gap, which is about 1.9 eV on its k-mesh, though a mesh can miss the band edges.", "d is half of χ⁽²⁾, in Voigt's notation with x along a and z along c. Symmetry, and Kleinman's at low frequency, gives the entries that aren't listed, and all change sign in the inverted crystal.", "A powder's d is Kurtz and Perry's root mean square over orientations, which ignores phase matching. The largest d is a size, without its sign.", "Copper's filled 3d levels lie too high in r²SCAN, which often makes the gap far too narrow, so the electrons' response may be several times too large.", "The tests that give the known error had no compound of Nd.", "The remaining notes are on the crystal's structure and ground state.", "Nd is calculated as trivalent, with its 4f electrons held in the core, so their moment and levels are left out. Its PAW file is pslibrary's, regenerated with an added f projector that was set by agreement with VASP.", "r²SCAN puts Cu's and Ag's filled d levels too high, so such a compound's gap is typically 0.6 to 1.1 eV too narrow, and can close."], "structure": {"cell": {"a": 10.19, "c": 5.782}, "sites": [["Nd", "6c", 0.1246, 0.357, 0], ["Cu", "2a", 0, 0, 0.4748], ["Si", "2b", "1/3", "2/3", 0.5871], ["S", "2b", "1/3", "2/3", 0.2238], ["S", "6c", 0.087, 0.2506, 0.4844], ["S", "6c", 0.113, 0.5881, 0.7292]], "relaxed_in": "r²SCAN", "starting_structure": "a calculated one from the Materials Project"}, "values": {"powder_d_pm_per_V": 0.99, "largest_d_with_pump_and_harmonic_polarised_alike_pm_per_V": 2.06, "light_polarised_for_that_d": "along c", "d_pm_per_V": {"d33": 2.06, "d31": 0.28}, "refractive_indices_for_light_polarised": {"across c": 2.628, "along c": 2.557}, "miller_ratio_pm_per_V": 0.005}, "ground_state": {"method": "r²SCAN", "program": "our DFT code", "energy_above_hull_meV_per_atom": 0, "magnetic_order_without_4f_moments": "none"}, "notes_on_the_results": {"notes": ["Miller's ratio is the powder's d over the cube of the mean linear susceptibility. The run bounds its own numerical error at 0.05 pm/V in an entry of d."]}, "run_times": {"this_property": ["Our DFT code, r²SCAN DFPT Raman tensors and χ⁽²⁾ with their ground state (24 atoms, 36 k-points, 288-point k-mesh for the field's response in a reduced basis): 68 min on 32 vCPUs (AMD EPYC)."]}}